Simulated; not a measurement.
{"formula": "CeNiNpO6", "space_group": "P-31c", "property": "magnetic ground state among collinear orders", "method": {"name": "r²SCAN+U (U = 1 eV on Ce and 2.4 eV on Ni)", "program": "dft", "known_error": "On oxides and halides with a U in our tests, it told rightly whether a magnet has a net moment or is an antiferromagnet in 158 of 184, missed measured ordered moments by 0.3 μB on average, and gave an order to 10 of 11 that really have none."}, "notes": ["The moments are spins alone, and a site's is that within a sphere whose radius is about 0.4 of its atom's shortest bond.", "The values with spin–orbit coupling rest on a further run, with no atom moved and the spins started along c. All the others leave it out. A small change in an actinide's spin doesn't show that the coupling matters little.", "A partly filled 5f shell has several states in r²SCAN, and a calculation can end in one that is up to 0.1 eV per atom above the lowest, with another gap and another ranking of the magnetic orders.", "The moments on neptunium are the spins alone, without the orbital moment, which opposes the spin and is usually as large or larger. The real moments on neptunium, and their order, may be quite different, or they may vanish.", "r²SCAN puts the filled 5f levels of neptunium too high and the empty ones too low, so the real gap may be much wider than r²SCAN's, as it was by 1.5 to 2 eV in our tests of three dioxides.", "With spin–orbit coupling a gap in r²SCAN+U is usually too narrow, so it needn't be nearer the real one than the gap without."], "caution": "Some of these results are doubtful; see the notes after them.", "values": {"magnetic_order": "ferrimagnetic", "kind_of_order_is_decided_in_this_method": false, "net_moment_μB_per_formula_unit": 1.0, "magnetisation_T": 0.097, "site_moments_μB": {"Ce": 0.06, "Ni": 1.67, "Np": -1.03, "O": 0.08}, "with_spin_orbit": {"sizes_of_spin_moments_μB": {"Ni": 1.67, "Np": 0.95}, "net_spin_moment_μB_per_formula_unit": 1.05}, "without_it_on_the_same_k_points": {"sizes_of_spin_moments_μB": {"Ni": 1.67, "Np": 1.03}, "net_spin_moment_μB_per_formula_unit": 1.0}, "list_of_orders": [{"order": "the ground state's order (spins opposed in all of the Ni–Np pairs at 3.04 Å and all at 5.02 Å)", "energy_meV_per_magnetic_atom": -7.2}, {"order": "spins opposed in all of the Ni–Np pairs at 3.04 Å and half at 5.02 Å", "energy_meV_per_magnetic_atom": -7.0}, {"order": "spins opposed in all of the Ni–Np pairs at 3.04 Å and none at 5.02 Å", "energy_meV_per_magnetic_atom": -6.9}, {"order": "spins opposed in 2/3 of the Ni–Np pairs at 3.04 Å and none at 5.02 Å", "energy_meV_per_magnetic_atom": -4.6}, {"order": "parallel spins", "energy_meV_per_magnetic_atom": 0}]}, "structure": {"cell": {"a": 5.266, "c": 10.034}, "sites": [["Ce", "2b", 0, 0, 0], ["Ni", "2c", "1/3", "2/3", 0.25], ["Np", "2d", "2/3", "1/3", 0.25], ["O", "12i", 0.0013, 0.3465, 0.6362]], "relaxed_in": "r²SCAN+U (U = 1 eV on Ce and 2.4 eV on Ni)", "starting_structure": "a calculated one from the Alexandria database"}, "ground_state": {"method": "r²SCAN+U", "program": "dft", "energy_above_hull_meV_per_atom": 51}, "notes_on_the_results": {"notes": ["By their coarse meshes of k-points, the list's energies can be several meV off.", "The magnetic order is undecided, since the lowest states are too close to rank with confidence. One of them has opposed spins and no net moment, and the values are for another. Spins are opposed in all of the Ni–Np pairs at 3.04 Å.", "This is the lowest state found from 15 collinear starts. The list's distances and energies, per Ni or Np atom, are from rougher runs with fewer k-points, on the structure relaxed from parallel spins. With the full k-points, and relaxed only where that promised a gain, this state lies 7.2 meV per Ni or Np atom below parallel spins. Relaxing this order promised next to no gain, so its structure is the one to which the parallel start relaxed. The list leaves out further states, from −4.2 up."]}}